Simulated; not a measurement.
{"property": "core-level binding energies and their shifts (XPS)", "surface": "TiN(111), with a full layer of NH in the places of the next N", "species": "Cl2 (chlorine), after a reaction on the surface. It is split into 2 × Cl (bonded to the surface's Ti). Within the adsorbate 1 Cl–Cl bond opened. Within the slab 3 Ti–N bonds opened.", "structure_from": "r²SCAN+rVV10 in our DFT code relaxed it, after a search with a learned potential. That search was for the whole adsorbate and met this product on the way, so other products may lie lower, and the barrier to it wasn't calculated. In that functional it lies at -3.44 eV from the clean slab and the free adsorbate.", "series": ["Core levels of the products of the adsorption of the halogens on TiN(111), with a full layer of NH in the places of the next N, changing the halogen", "Core levels of the products of the adsorption of chlorinating gases on TiN(111), with a full layer of NH in the places of the next N, changing the gas", "Core levels of the products of the adsorption of Cl2 on NHx-ended nitrides, changing the nitride", "Core levels of the products of the adsorption of Cl2 on TiN(111), changing how the surface is ended"], "slab": "The slab was cut from the bulk crystal, with 7 atomic layers, of which 4 are Ti. The lowest 3 are held at the bulk's places. A held layer of O covers its back. Here its cell has 48 Ti, 48 N, 12 H, 12 O and 2 Cl in all, on 0.93 nm², which makes 1.08 of the added species per nm². The full, ordered layer is an idealised ending.", "definition": "A binding energy is the energy that takes one electron out of that atom's core shell, with the other electrons relaxed and the nuclei held, as in the main line of an X-ray photoelectron spectrum (XPS). It counts from the Fermi level. For a shift from a gas, the clean face's work function is added. A shift is this line less the other, so that a positive one is a higher binding energy. Its initial-state part is the change in the depth of the shell's Kohn–Sham level without a hole, and its final-state part is the rest, which is negative where the hole is better screened. Satellites, multiplets and vibrations are left out.", "method": "Plane-wave PAW DFT in VASP 6.6.1, in r²SCAN, RPBE and PBEsol, all on that one structure, with a cutoff of 450 eV, real-space projectors, Gaussian smearing of 0.15 eV, a shifted 3×3 mesh, and the Coulomb kernel cut off across the vacuum. The PAW files are Ti_sv, N_GW, H, O and Cl_GW. Each energy is the difference of two self-consistent total energies, with and without the hole (ΔSCF). The hole is spherical and has no spin, and the rest of the core is frozen. The runs have no spin. The electron goes to the Fermi level. Our own classical correction, for a charge and its mirror image with the calculated dipole, takes out the repulsion of the hole's periodic images. Charges are Bader's, from critic2, and count the hole's own. They're only a rough guide to a shift, since a hole makes its atom's basin swell, and the border between two atoms of one element moves easily. So a species' gain of Bader electrons overstates what the hole draws from the slab, most of all where its atom is bonded to the surface. A bond here is a distance within about 0.4 Å of the sum of two covalent radii.", "scale": "The calculation gives only differences, so each functional is made to match one measured line of each element, which no shift depends on: Cl 2p3/2 at 207.39 eV in HCl gas (as given by Beach, 1985); Ti 2p3/2 at 453.8 eV from the Fermi level in titanium (as given by the X-Ray Data Booklet); N 1s at 405.52 eV in NH3 gas (as given by Jana and Herbert, 2023).", "known_errors": "Our lab check was on faces of metals, clean and with atoms or small molecules. r²SCAN missed 19 measured shifts of the substrate's own top atoms by 0.07 eV on average, or 20% of their mean size (RPBE by 0.06 eV and PBEsol by 0.06 eV), and by 0.1 at most, and had the right sign in 15 of the 15 of 0.2 eV or more. It missed 34 binding energies by 0.20 eV on average, or 0.05% (RPBE by 0.26 eV and PBEsol by 0.27 eV), and by 0.7 at most. In a change of those from one species or surface to another it missed by 0.29 eV, or 23% of the changes' mean size. That met our own marks. It had no case like this one, with such a species on this sort of substrate, so these values' errors may be larger. The scale of Ti is set in a metallic crystal, and carries over to other materials less well. On such scales r²SCAN's binding energies of gases were off from measurements by -0.1 to +0.1 eV for Sn, -1.2 to -0.3 eV for Ti, -1.1 to -0.3 eV for Cr, +0.3 to +0.4 eV for Fe and +0.2 to +0.9 eV for Co (at most 0.3%), and no other element was tested. A distance between such a line and another element's has that error too, and shifts between like compounds should be surer. On the molecules by which we chose the PAW files, r²SCAN's shifts differed on average from those of all-electron PySCF, whose whole core relaxes, by 0.09 eV for Cl (3%; 7 molecules; 0.03 eV in the final-state part alone), 0.09 eV for Ti (3%; 3 molecules; 0.10 eV in the final-state part alone) and 0.04 eV for N (1%; 8 molecules; 0.02 eV in the final-state part alone). In tests on Al, Cu or Ru, a line moved by 0.02 eV on average and 0.07 at most with the holes twice as far apart, at the same coverage (6 holes, in PBEsol); by 0.01 eV on average and 0.02 at most with a finer k-mesh (6 holes, in PBEsol); by 0.04 eV on average and 0.14 at most with a cutoff of 600 eV and exact projectors (6 holes, in r²SCAN). At the top of a tall species the holes' distance moved one by 0.11 eV. No thicker slab of a metal was tested. No shift of a surface species from a free molecule was checked against measurements, and such a one also has the error of the face's vacuum level. The lines are for this coverage, and include the field of the species in the other cells. In three PBEsol tests outside metals, a quarter of the coverage moved a line by 0.14 to 0.37 eV, or 14 to 27% of the species' change to the vacuum level. A line also depends on its structure: bonds 0.02 Å shorter moved one molecule's Hf 4f by 0.22 eV.", "substrate": {"about": "Its own lines are of a hole in a supercell of 128 atoms of the bulk crystal, at the slab's calculated lattice. The scales' crystals have lattices of their own, so even a pure metal's line can differ a little from the one that sets its scale.", "binding_energy_eV": {"Ti 2p3/2": {"r²SCAN": 454.73, "RPBE": 454.75, "PBEsol": 454.76}, "N 1s": {"r²SCAN": 397.22, "RPBE": 397.22, "PBEsol": 397.43}}, "clean_face's_work_function_eV": {"r²SCAN": 2.43, "RPBE": 2.39, "PBEsol": 2.54}, "work_function_with_the_species_in_r²SCAN_eV": 4.79}, "lines": [{"line": "Cl 2p3/2", "atom": "Cl1", "which_is": "Cl, bonded to Ti of the surface", "atoms_like_it_with_itself": 2, "bond_lengths_ang": {"surface Ti": [2.39]}, "hydrogen_bonds": ["accepted from N, 2.45 Å from the H"], "height_over_the_clean_face's_outermost_heavy_atom_ang": 2.7, "binding_energy_eV": {"r²SCAN": 198.05, "RPBE": 198.0, "PBEsol": 198.05}, "shifts": [{"from": "free Cl2's Cl bonded to Cl", "eV": {"r²SCAN": -7.44, "RPBE": -7.45, "PBEsol": -7.31}, "initial-state_part_in_r²SCAN_eV": -4.73, "final-state_part_in_r²SCAN_eV": -2.71}], "in_r²SCAN": {"bader_charge_without_and_with_the_hole_e": [-0.67, 0.01], "species'_gain_of_bader_electrons_with_the_hole": 0.37, "correction_for_the_hole's_images_already_included_eV": -0.14}}, {"line": "Ti 2p3/2", "atom": "Ti2", "which_is": "surface Ti bonded to 3 N, and to 2 Cl of the species", "atoms_like_it_with_itself": 1, "bond_lengths_ang": {"N": [1.89, 2.01, 2.01], "species Cl": [2.38, 2.39]}, "height_over_the_clean_face's_outermost_heavy_atom_ang": 1.0, "binding_energy_eV": {"r²SCAN": 455.88, "RPBE": 455.73, "PBEsol": 455.67}, "shifts": [{"from": "the substrate's own line", "eV": {"r²SCAN": 1.16, "RPBE": 0.98, "PBEsol": 0.91}, "initial-state_part_in_r²SCAN_eV": 0.86, "final-state_part_in_r²SCAN_eV": 0.3}], "in_r²SCAN": {"bader_charge_without_and_with_the_hole_e": [2.09, 1.74], "correction_for_the_hole's_images_already_included_eV": 0.0}}], "agreement_of_the_functionals": {"shifts_whose_sign_they_agree_on": 2, "shifts_whose_sign_they_disagree_on": 0, "their_mean_span": "0.19 eV, or 4% of the shifts' mean size"}, "clean_face's_top_atoms'_binding_energies_in_r²SCAN_eV": ["Ti bonded to 6 N, 1.1 Å deep: 454.92", "Ti bonded to 6 N, 3.5 Å deep: 454.71"], "structure": {"about": "In Å, with z along the outward normal. The atoms with lines are numbered, and the rest of the species and the slab's nearest atoms follow.", "cell_ang": [[10.347, 0.0, 0.0], [-5.174, 8.961, 0.0], [0.0, 0.0, 23.0]], "atoms": ["Cl1 0.00 0.00 0.00", "Ti2 -1.21 -1.07 -1.75", "Cl -2.74 -1.59 0.00", "N -2.07 0.41 -2.55", "N -1.99 -2.72 -2.61", "N 0.60 -1.22 -2.60", "H -2.38 0.94 -1.74", "H -2.36 -3.22 -1.80", "H 1.22 -1.16 -1.80", "H 0.53 1.66 -1.73", "H -4.46 -1.23 -1.73", "N 0.58 1.80 -2.74", "N -4.60 -1.19 -2.74", "Ti -3.72 0.27 -3.84", "Ti -1.12 1.77 -3.84", "H 3.09 0.37 -1.72", "H 0.56 -4.17 -1.72", "Ti -3.68 -2.63 -3.82", "Ti 1.37 0.28 -3.82", "H -4.63 -4.09 -1.72"]}, "run_times": ["the ground state of a slab in VASP, in PBEsol and then RPBE and then r²SCAN (122 atoms): 2,444 s on 16 vCPUs (AMD EPYC).", "a core hole of a slab in VASP, in PBEsol and then RPBE and then r²SCAN, 2 runs (122 atoms): 3,383 to 3,552 s each on 16 vCPUs (AMD EPYC, Intel Xeon)."]}